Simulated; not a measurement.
{"formula": "CaFe4Ga8", "space_group": "I4/mmm", "property": "Bader charges", "method": {"name": "r²SCAN, with Bader's analysis of the density", "program": "our DFT code", "known_error": "In our tests on over 100 crystals, our DFT code's and VASP's mean charges of an element differed by 0.01 e in the median, and by about 0.3 e at most, in perchlorates, where our DFT code's match a calculation with all the electrons."}, "notes": ["A Bader charge is not an oxidation state: in a salt it's usually smaller, and in an alloy it also counts how the atoms share the space.", "Our own script averages the atoms' charges, and gives any maximum of the density on a bond between two like atoms of a non-metal or metalloid to those atoms.", "Electrons between the atoms, as in an electride, count as an atom's unless the density has a maximum there.", "The remaining notes are on the crystal's structure and ground state.", "r²SCAN puts the magnetic metals Cr, Fe and Co too low in energy beside many of their compounds, so one that has been made can seem unstable, most of all where that element is among its competing phases.", "r²SCAN can give a metal moments that are too large, or that the real one lacks, and can choose the wrong order."], "values": {"mean_charges_e": {"Ca": 1.32, "Fe": -0.07, "Ga": -0.13}, "mean_basin_volumes_Å3": {"Ca": 12.8, "Fe": 13.2, "Ga": 16.2}}, "structure": {"cell": {"a": 8.768, "c": 5.072}, "sites": [["Ca", "2a", 0, 0, 0], ["Fe", "8f", 0.25, 0.25, 0.25], ["Ga", "8i", 0.3333, 0, 0], ["Ga", "8j", 0.2701, 0.5, 0]], "relaxed_in": "r²SCAN", "starting_structure": "a calculated one from the Alexandria database"}, "ground_state": {"method": "r²SCAN", "program": "our DFT code", "energy_above_hull_meV_per_atom": 39, "magnetic_order": "ferromagnetic"}, "run_times": {"this_property": ["Our DFT code, r²SCAN single point with Bader charges (13 atoms, 640 k-points, spin-polarised): 52 s on 16 vCPUs (AMD EPYC)."]}}